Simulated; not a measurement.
{"material": "amorphous SiO₂/largely crystalline HfO₂ with an oxide layer of Nd, at 3.6×10¹⁴ cations/cm²", "family": "thinner and thicker dipole layers between amorphous silica and largely crystalline hafnia", "design": {"dopant": "Nd", "codopant": null, "share": 50, "cations": 4}, "added_cations_1e14_per_cm2": {"Nd": 3.63}, "method": "Learned potentials made this structure. NEP89 quenched the two films, and PET-MAD relaxed them, and then, with every mass set to 25 u, melted the middle of the stack at 5000 K, held it at 3200 K for 4.5 ps, cooled it to 1400 K in 9 ps and then to 100 K, and relaxed it. r²SCAN in our DFT code at 500 eV (PAW, Γ point, dipole correction) then relaxed it for up to 12 steps, towards 0.12 eV/Å. Atoms tagged 0 stayed where the potentials put them, and those tagged 2 moved as one body. The undoped stacks' and crystalline oxides' values were calculated beforehand in our DFT code, with the same PAW files. A threshold shift is the vacuum step of a blank, which is the same stack with a layer of HfO₂, less this stack's. The learned potential is poor for open 4f shells, so it melted La in place of Nd, and only the DFT relaxation tells the two apart. There Nd is trivalent, with its 4f electrons held in the core, so their levels are left out of the gap. The blank's layer has as many cations as this one. What HSE06 adds to the blank is taken from a blank with eight. No cell was tested for whether bonds still join the silica to the hafnia.", "check_against_measurements": "At this dose the method failed its check. With La, Al and Y, mean shifts from the blank were 0.165 V off, where predicting no shift gives 0.166, though the three came out in the measured order. From the stack with no layer, which wasn't the check's zero, they were 0.05 V off. The measured values were interpolated or scaled from other doses, and the other elements and quantities are unchecked at this one. No measured shift was compared for Nd.", "limits": "There is no silicon channel, gate metal or fixed charge, and the layer was put at the interface by hand. The potentials have no explicit long-range electrostatics. PET-MAD's energies favour large dipoles more than r²SCAN's do, so it probably exaggerates differences between layers. The slab's free faces can set its gap. The melt's height is fixed by an assumed volume for each oxide, which the added thickness mostly repeats.", "note": "This is one small glass. Its step scatters from glass to glass by 0.6 to 1.2 V, depending on the layer, so only the mean of many is a prediction. A state's shares are as our DFT code divides it among the atoms, and another division would give other shares.", "caution": "Some of these results are doubtful; see the notes after them.", "zero_of_the_shifts": "The blank only adds HfO₂ to HfO₂, which should shift nothing, yet its vacuum step lies 0.21 ± 0.05 V from that of the stack with no layer, for an unknown cause. So the zero of these shifts is unsure by about that much, and those from the blank were mostly more negative than the measured ones.", "threshold_shift_of_all_cells_V": {"mean": -0.3, "standard_error": 0.073, "cells": 127, "mean_from_the_stack_with_no_layer": -0.086}, "r2SCAN": {"vacuum_step_hafnia_less_silica_eV": -0.324, "slab_gap_eV": 4.109, "highest_filled_state_shares": {"O": 0.95, "Si": 0.0, "Hf": 0.05, "Nd": 0.0}, "lowest_empty_state_shares": {"O": 0.44, "Si": 0.03, "Hf": 0.51, "Nd": 0.02}, "threshold_shift_V": -1.756, "largest_force_left_eV_per_angstrom": 0.11, "dopants": {"Nd": {"effective_coordination_number": 5.35, "oxygen_bond_angstrom": 2.39, "share_of_its_oxygens_on_Si": 0.65, "share_of_its_oxygens_on_Hf": 0.75}}, "Si_O_Si_bridges": 38, "oxygens_on_one_Si": 20, "O_O_bonds": 0}, "structure_from_the_learned_potentials": {"cell_angstrom": [10.5, 10.5, 28.0], "elements": "O O O O O Si O Si O O O O Si O Si O Si O Si O O O O Si O Si Si Si O Si O O O Si O Si Si O Si Si O O Si O O Si O Si O O O O O O O Si Si O O O O Si O O O O O O Si O O Si O Hf O O O O Hf Hf O O Hf O O Hf O O Hf O Hf O O O O O Hf O Hf O O O O O O O Hf O O O Hf Hf Hf O O Hf O Hf Hf O O O Hf Hf Hf O O O O O O Hf Hf Hf O O Hf O O O O O O Hf O O Nd O O Nd O O Nd Nd", "tags": "0001011101010110011000000001011011100000001011011100110001011111101111011222212112112211212122221211222212212112211212122211112221121112111112121111111111", "positions_angstrom": [[1.98, 3.914, 7.984], [7.871, 2.614, 8.101], [5.545, 5.747, 6.605], [3.275, 9.039, 9.969], [4.013, 0.08, 6.025], [1.46, 2.783, 13.43], [3.526, 4.807, 10.625], [7.311, 4.698, 11.284], [9.98, 6.447, 5.224], [5.74, 8.31, 10.525], [4.756, 4.007, 8.373], [3.523, 0.098, 12.719], [0.583, 4.335, 8.713], [6.005, 0.497, 11.286], [0.388, 7.969, 15.317], [0.914, 9.46, 8.963], [7.845, 2.907, 6.486], [2.739, 2.951, 14.438], [2.252, 10.238, 9.498], [8.814, 4.104, 5.965], [8.344, 1.584, 5.651], [6.611, 7.559, 8.282], [1.002, 4.284, 5.57], [5.262, 9.753, 6.641], [1.362, 9.98, 6.449], [8.335, 0.04, 6.173], [10.143, 5.045, 6.064], [7.592, 0.345, 10.998], [5.351, 8.254, 6.018], [5.228, 1.034, 17.883], [7.807, 9.66, 9.885], [2.798, 0.661, 8.277], [5.637, 3.638, 14.59], [7.688, 0.325, 14.007], [1.152, 1.214, 13.197], [9.176, 7.733, 5.862], [5.084, 4.227, 6.804], [10.095, 8.07, 7.159], [2.203, 3.553, 6.395], [0.196, 9.522, 7.514], [6.27, 3.27, 6.236], [4.989, 9.603, 8.228], [1.914, 0.049, 12.301], [9.394, 0.018, 7.428], [8.465, 1.58, 10.436], [4.672, 5.229, 9.549], [2.123, 1.965, 6.09], [2.035, 4.912, 11.294], [8.259, 10.494, 12.494], [4.257, 6.763, 8.997], [6.756, 10.362, 6.512], [8.835, 9.25, 5.244], [1.66, 6.106, 12.261], [1.606, 8.99, 15.222], [10.26, 2.956, 8.886], [2.582, 0.539, 6.678], [6.294, 7.138, 6.735], [1.106, 9.178, 12.246], [7.734, 7.048, 6.054], [1.912, 3.433, 12.0], [8.397, 4.183, 10.177], [7.28, 8.114, 9.737], [6.71, 3.402, 12.094], [8.103, 5.514, 12.445], [1.958, 0.666, 10.762], [10.331, 5.324, 7.666], [6.065, 5.332, 10.382], [0.905, 5.08, 10.101], [8.737, 2.802, 9.432], [4.622, 1.849, 16.615], [3.7, 4.014, 5.987], [4.593, 8.367, 9.297], [10.299, 1.965, 16.933], [1.749, 7.34, 21.249], [5.247, 0.657, 22.776], [10.499, 0.971, 20.95], [5.246, 3.464, 22.714], [0.108, 4.878, 17.134], [8.75, 2.09, 21.244], [3.126, 7.496, 15.05], [6.045, 0.368, 13.878], [1.747, 0.658, 22.772], [1.52, 4.602, 15.636], [8.1, 9.861, 15.303], [5.251, 8.717, 22.722], [5.25, 7.341, 21.253], [1.715, 7.542, 19.125], [10.213, 7.849, 16.82], [3.5, 10.006, 22.348], [4.031, 0.056, 18.305], [0.001, 10.008, 22.346], [4.091, 8.057, 13.484], [3.499, 0.972, 20.956], [8.75, 5.905, 22.774], [5.244, 5.904, 22.776], [7.003, 8.749, 20.771], [5.247, 9.364, 12.596], [10.499, 6.224, 20.954], [8.504, 1.076, 16.843], [5.318, 7.983, 19.079], [1.748, 5.904, 22.77], [3.499, 6.224, 20.954], [1.745, 3.464, 22.709], [6.998, 6.225, 20.961], [6.57, 0.124, 17.64], [3.492, 3.494, 20.759], [10.496, 4.753, 22.338], [1.603, 9.872, 18.143], [10.499, 8.744, 20.768], [8.342, 5.9, 15.53], [10.366, 3.271, 18.575], [3.495, 4.754, 22.34], [5.248, 2.09, 21.247], [8.704, 2.196, 19.07], [5.53, 2.106, 19.069], [7.0, 10.007, 22.352], [2.586, 3.62, 16.968], [1.748, 2.089, 21.24], [7.114, 8.825, 18.592], [1.752, 8.715, 22.718], [8.748, 3.466, 22.713], [10.494, 3.495, 20.756], [8.965, 6.208, 17.417], [4.526, 3.918, 16.22], [0.071, 8.844, 18.692], [8.966, 10.006, 18.184], [6.997, 3.498, 20.761], [6.999, 0.975, 20.962], [8.751, 8.716, 22.726], [1.183, 6.558, 15.104], [9.7, 7.975, 14.2], [6.997, 4.755, 22.345], [6.974, 3.574, 18.627], [3.395, 8.644, 18.585], [8.792, 7.537, 19.085], [8.754, 0.658, 22.773], [7.815, 7.842, 14.954], [8.592, 4.788, 18.706], [6.724, 8.254, 13.435], [7.439, 2.739, 16.865], [1.474, 2.242, 19.063], [3.508, 8.748, 20.766], [3.433, 5.493, 15.386], [8.75, 7.344, 21.254], [7.343, 7.7, 16.958], [8.433, 7.221, 10.308], [7.974, 3.925, 14.272], [3.818, 8.095, 16.737], [0.324, 3.662, 14.21], [10.253, 7.382, 11.808], [5.644, 4.658, 17.631], [8.357, 1.638, 14.67], [4.829, 2.319, 12.866], [2.182, 1.259, 17.016]]}, "structure_after_r2SCAN": {"cell_angstrom": [10.5, 10.5, 28.0], "elements": "O O O O O Si O Si O O O O Si O Si O Si O Si O O O O Si O Si Si Si O Si O O O Si O Si Si O Si Si O O Si O O Si O Si O O O O O O O Si Si O O O O Si O O O O O O Si O O Si O Hf O O O O Hf Hf O O Hf O O Hf O O Hf O Hf O O O O O Hf O Hf O O O O O O O Hf O O O Hf Hf Hf O O Hf O Hf Hf O O O Hf Hf Hf O O O O O O Hf Hf Hf O O Hf O O O O O O Hf O O Nd O O Nd O O Nd Nd", "tags": "0001011101010110011000000001011011100000001011011100110001011111101111011222212112112211212122221211222212212112211212122211112221121112111112121111111111", "positions_angstrom": [[1.98, 3.914, 7.984], [7.871, 2.614, 8.101], [5.545, 5.747, 6.605], [3.292, 9.075, 9.986], [4.013, 0.08, 6.025], [1.257, 2.682, 13.274], [3.525, 4.783, 10.599], [7.24, 4.695, 11.222], [9.98, 6.447, 5.224], [5.718, 8.303, 10.492], [4.756, 4.007, 8.373], [3.324, 0.123, 12.696], [0.583, 4.335, 8.713], [5.827, 0.574, 11.091], [0.154, 7.953, 15.026], [0.914, 9.46, 8.963], [7.845, 2.907, 6.486], [2.467, 2.757, 14.362], [2.239, 10.244, 9.49], [8.814, 4.104, 5.965], [8.344, 1.584, 5.651], [6.611, 7.559, 8.282], [1.002, 4.284, 5.57], [5.262, 9.753, 6.641], [1.362, 9.98, 6.449], [8.335, 0.04, 6.173], [10.143, 5.045, 6.064], [7.423, 0.376, 10.844], [5.351, 8.254, 6.018], [4.968, 0.988, 17.53], [7.661, 9.732, 9.699], [2.798, 0.661, 8.277], [5.357, 3.61, 14.34], [7.479, 0.272, 13.808], [0.864, 1.138, 13.026], [9.176, 7.733, 5.862], [5.084, 4.227, 6.804], [10.095, 8.07, 7.159], [2.203, 3.553, 6.395], [0.196, 9.522, 7.514], [6.27, 3.27, 6.236], [4.989, 9.603, 8.228], [1.74, 0.002, 12.209], [9.394, 0.018, 7.428], [8.408, 1.59, 10.415], [4.649, 5.248, 9.519], [2.123, 1.965, 6.09], [2.041, 4.863, 11.282], [8.018, 10.375, 12.31], [4.208, 6.774, 8.962], [6.756, 10.362, 6.512], [8.835, 9.25, 5.244], [1.688, 6.036, 12.278], [1.376, 8.952, 14.866], [10.26, 2.956, 8.886], [2.582, 0.539, 6.678], [6.294, 7.138, 6.735], [0.997, 9.106, 12.028], [7.734, 7.048, 6.054], [1.916, 3.348, 11.909], [8.377, 4.205, 10.147], [7.254, 8.159, 9.702], [6.581, 3.394, 11.959], [7.999, 5.51, 12.392], [1.885, 0.696, 10.707], [10.331, 5.324, 7.666], [6.054, 5.397, 10.304], [0.897, 5.093, 10.1], [8.73, 2.811, 9.431], [4.346, 1.83, 16.291], [3.7, 4.014, 5.987], [4.575, 8.366, 9.274], [10.112, 1.945, 16.59], [1.488, 7.292, 20.873], [4.986, 0.609, 22.401], [10.238, 0.922, 20.575], [4.984, 3.416, 22.339], [-0.125, 4.872, 16.882], [8.489, 2.042, 20.868], [2.852, 7.412, 14.639], [5.842, 0.383, 13.687], [1.486, 0.609, 22.396], [1.266, 4.575, 15.387], [7.913, 9.794, 15.063], [4.989, 8.669, 22.347], [4.989, 7.293, 20.878], [1.448, 7.503, 18.741], [9.921, 7.853, 16.484], [3.239, 9.957, 21.973], [3.764, 0.01, 17.931], [-0.261, 9.959, 21.971], [3.816, 8.009, 13.084], [3.237, 0.923, 20.581], [8.488, 5.856, 22.398], [4.983, 5.855, 22.401], [6.742, 8.701, 20.396], [5.025, 9.36, 12.404], [10.237, 6.175, 20.579], [8.304, 1.07, 16.586], [5.052, 7.952, 18.699], [1.486, 5.855, 22.394], [3.237, 6.176, 20.578], [1.484, 3.416, 22.334], [6.737, 6.177, 20.586], [6.315, 0.098, 17.286], [3.231, 3.445, 20.384], [10.235, 4.705, 21.963], [1.348, 9.825, 17.716], [10.237, 8.696, 20.393], [8.119, 5.814, 15.264], [10.15, 3.237, 18.235], [3.234, 4.706, 21.965], [4.986, 2.041, 20.872], [8.46, 2.142, 18.672], [5.287, 2.067, 18.701], [6.739, 9.959, 21.977], [2.325, 3.659, 16.766], [1.486, 2.041, 20.865], [6.851, 8.793, 18.236], [1.491, 8.667, 22.342], [8.486, 3.417, 22.337], [10.232, 3.447, 20.38], [8.73, 6.162, 17.138], [4.236, 3.903, 15.96], [-0.171, 8.834, 18.338], [8.705, 9.981, 17.884], [6.736, 3.45, 20.386], [6.738, 0.926, 20.587], [8.489, 8.668, 22.35], [0.903, 6.518, 14.863], [9.494, 7.936, 13.879], [6.736, 4.706, 21.97], [6.721, 3.562, 18.274], [3.133, 8.578, 18.175], [8.537, 7.512, 18.742], [8.492, 0.61, 22.398], [7.616, 7.765, 14.69], [8.34, 4.742, 18.412], [6.4, 8.235, 13.316], [7.225, 2.757, 16.505], [1.237, 2.178, 18.721], [3.246, 8.699, 20.391], [3.158, 5.417, 15.036], [8.489, 7.295, 20.878], [7.088, 7.63, 16.647], [8.437, 7.327, 10.29], [7.659, 3.846, 14.147], [3.554, 8.006, 16.33], [0.11, 3.635, 13.927], [10.225, 7.251, 11.727], [5.399, 4.667, 17.32], [8.175, 1.595, 14.41], [4.656, 2.258, 12.666], [1.978, 1.271, 16.714]]}, "notes_on_the_results": {"known_limit": "Where our DFT code holds a lanthanide's 4f shell in the core, it uses pslibrary's PAW files with an added f projector. That projector was set by agreement with VASP, so a repeat in VASP isn't wholly independent. "}, "run_times": ["melt and quench of 2 cells with the learned potential PET-MAD, 64 runs (154 atoms): 2,499 to 5,071 s each on 4 vCPUs (AMD EPYC, Intel Xeon).", "r²SCAN relaxation in our DFT code, 127 runs (154 atoms): 107 to 627 s each on 16 vCPUs (AMD EPYC, Intel Xeon).", "HSE06 single point in our DFT code, 4 runs (154 atoms): 523 to 857 s each on 16 vCPUs (AMD EPYC, Intel Xeon)."]}